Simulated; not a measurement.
{"formula": "CuTcF7", "space_group": "C2/c", "property": "electric field gradients and quadrupole couplings", "method": {"name": "r²SCAN+U (U = 3 eV on Cu)", "program": "dft", "known_error": "In our tests on 74 crystals, none a known magnet or with a U, 83 quadrupole couplings lay typically 10% from the measured ones, but small ones can be far off, and in four salts with nearly degenerate d orbitals Fe's Mössbauer splittings were mostly 1.6 to 3 times too large."}, "notes": ["The gradients are for atoms at rest. Vzz is the tensor's principal value of largest size. A coupling is the size of eQVzz/h, for the isotope's tabulated quadrupole moment Q (Stone, IAEA, INDC(NDS)-0833, 2021). A site's number counts its element's sites in the structure's order.", "The gradients are those of the magnetic state, whose order, uneven filling of the orbitals or slight distortion can give a site a gradient or an asymmetry that the structure's symmetry forbids. Where it makes a site's atoms differ, the largest is given. An NQR line leaves out the hyperfine field of that order, which would split it.", "The remaining notes are on the crystal's structure and ground state.", "r²SCAN+U can choose the wrong magnetic order, or give one to a crystal that really has none.", "With a U, an order of the d orbitals can distort a crystal far more than it really does."], "caution": "Some of these results are doubtful; see the notes after them.", "values": {"sites": {"Cu": {"Vzz_1e21_V_per_m2": -20.0, "asymmetry": 0.89, "Vzz_axis": "at 90° to its shortest bond (to F)", "isotope": "63Cu", "quadrupole_coupling_size_MHz": 106, "highest_NQR_line_MHz": 59.7}, "Tc": {"Vzz_1e21_V_per_m2": 10.0, "asymmetry": 0.84, "isotope": "99Tc", "quadrupole_coupling_size_MHz": 31.3, "highest_NQR_line_MHz": 4.9}, "F1": {"Vzz_1e21_V_per_m2": 15.6, "asymmetry": 0.21}, "F2": {"Vzz_1e21_V_per_m2": 14.0, "asymmetry": 0.26}, "F3": {"Vzz_1e21_V_per_m2": 10.1, "asymmetry": 0.62}, "F4": {"Vzz_1e21_V_per_m2": -8.71, "asymmetry": 0.62}}}, "structure": {"cell": {"a": 12.969, "b": 6.918, "c": 7.091, "beta": 119.91}, "sites": [["Cu", "4a", 0, 0, 0], ["Tc", "4c", 0.25, 0.25, 0], ["F", "4e", 0, 0.079, 0.25], ["F", "8f", 0.1212, 0.204, 0.0587], ["F", "8f", 0.1439, 0.2147, 0.7036], ["F", "8f", 0.2167, 0.4908, 0.4715]], "relaxed_in": "r²SCAN+U (U = 3 eV on Cu)", "starting_structure": "a guess, made by putting other elements into another crystal's structure, and relaxing or resizing it with learned potentials"}, "ground_state": {"method": "r²SCAN+U", "program": "dft", "energy_above_hull_meV_per_atom": 3, "magnetic_order": "antiferromagnetic"}, "notes_on_the_results": {"notes": ["By Löwdin's projections, Cu's d orbitals hold 9.13 electrons, and dxy + dx²−y² − (dxz + dyz)/2 − dz² is −0.69, with z along the axis of Vzz. These counts move charge from anions to cations, so they compare only between sites with like neighbours, and to about 0.03 electron. A positive imbalance makes Vzz more positive, but uneven p orbitals, which aren't counted, often outweigh it.", "Where the asymmetry is near 1, Vzz's sign and axis say little.", "The remaining notes are on the crystal's structure and ground state.", "The crystal's relaxation began in space group Imma with 18 atoms in the primitive cell, and didn't keep that symmetry.", "The electrons with a U may settle in several states, and this is the lowest that a search found in this cell.", "The crystal has moments on Tc, which has no U, and in our tests on such compounds the gap in r²SCAN+U was typically a third of HSE06's."]}, "run_times": {"this_property": ["r²SCAN+U single point with electric field gradients (18 atoms, 144 k-points, spin-polarised): 61 s on 16 vCPUs (Intel Xeon).", "r²SCAN+U single point (18 atoms, 144 k-points, spin-polarised): 2.6 min on 16 vCPUs (Intel Xeon).", "Together these used 58 vCPU-minutes."]}}